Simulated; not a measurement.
{"material": "amorphous SiO₂/largely crystalline HfO₂ with an oxide layer of 50% Ce and 50% Sr", "family": "dipole layers between amorphous silica and largely crystalline hafnia", "design": {"dopant": "Sr", "codopant": "Ce", "share": 50}, "added_cations_1e14_per_cm2": {"Ce": 3.63, "Sr": 3.63}, "method": "Learned potentials made this structure. NEP89 quenched the two films, and PET-MAD relaxed them, and then, with every mass set to 25 u, melted the middle of the stack at 5000 K, held it at 3200 K for 4.5 ps, cooled it to 1400 K in 9 ps and then to 100 K, and relaxed it. r²SCAN at 500 eV (PAW, Γ point, dipole correction) then relaxed it for up to 12 steps, towards 0.12 eV/Å. Atoms tagged 0 stayed where the potentials put them, and those tagged 2 moved as one body. The undoped stacks' and crystalline oxides' values were calculated beforehand in the DFT code, with the same PAW files. A threshold shift is the vacuum step of a blank, which is the same stack with a layer of HfO₂, less this stack's.", "check_against_measurements": "This method missed its check: for six elements, differences between mean shifts were 0.32 V off, where 0.25 was allowed and predicting no change gives 0.44. That supports a large change's direction, and not its size. The other quantities are unchecked. No measured shift was compared for Ce. Measured with Sr alone, in other stacks: the most negative of five caps of unknown dose (Kirsch et al., Applied Physics Letters, 2008), whose shifts were 0.25 to 0.6 V in size (Sivasubramani et al., VLSI Symposium 2007).", "limits": "There is no silicon channel, gate metal or fixed charge, and the layer was put at the interface by hand. The potentials have no explicit long-range electrostatics. PET-MAD's energies favour large dipoles more than r²SCAN's do, so it probably exaggerates differences between layers. The slab's free faces can set its gap. The melt's height is fixed by an assumed volume for each oxide, which the added thickness mostly repeats.", "note": "This is one small glass. Its step scatters from glass to glass by 0.6 to 1.2 V, depending on the layer, so only the mean of many is a prediction. A state's shares are as the DFT code divides it among the atoms, and another division would give other shares.", "zero_of_the_shifts": "The blank only adds HfO₂ to HfO₂, which should shift nothing, yet its vacuum step lies 0.26 ± 0.05 V from that of the stack with no layer, for an unknown cause. So the zero of these shifts is unsure by about that much, and those from the blank were mostly more negative than the measured ones.", "threshold_shift_of_all_cells_V": {"mean": -0.709, "standard_error": 0.071, "cells": 123, "mean_from_the_stack_with_no_layer": -0.44}, "r2SCAN": {"vacuum_step_hafnia_less_silica_eV": -1.081, "slab_gap_eV": 1.249, "highest_filled_state_shares": {"O": 0.85, "Si": 0.0, "Hf": 0.04, "Ce": 0.11, "Sr": 0.0}, "lowest_empty_state_shares": {"O": 0.03, "Si": 0.0, "Hf": 0.0, "Ce": 0.96, "Sr": 0.0}, "threshold_shift_V": -0.27, "largest_force_left_eV_per_angstrom": 0.789, "dopants": {"Ce": {"effective_coordination_number": 4.86, "oxygen_bond_angstrom": 2.215, "share_of_its_oxygens_on_Si": 0.37, "share_of_its_oxygens_on_Hf": 0.68}, "Sr": {"effective_coordination_number": 5.32, "oxygen_bond_angstrom": 2.526, "share_of_its_oxygens_on_Si": 0.61, "share_of_its_oxygens_on_Hf": 0.56}}, "Si_O_Si_bridges": 40, "oxygens_on_one_Si": 16, "O_O_bonds": 0}, "structure_from_the_learned_potentials": {"cell_angstrom": [10.5, 10.5, 29.0], "elements": "O O O O Si O O Si O Si O Si O O O O O Si Si O O Si Si Si O Si O O O Si O O O Si Si O O O Si O Si O O Si O Si O O Si O O O O O Si O O O O O O Si O Si Si O O O Si O O Si O O Hf O O O O O Hf O Hf Hf O O O Hf Hf O Hf Hf O O Hf Hf O O O O O O O O O Hf O O Hf Hf O O O O O O O Hf O O O Hf Hf Hf O Hf Hf O O O Hf O O O Hf O O O Hf O Hf O Hf O O O O O O O O Ce O O Sr Ce O Sr O O Ce Sr Ce Sr", "tags": "11101010110011101010101001111111010100000111000000000001100111001111000111221212221211212222211111112212122121221211212111211122221221122111212211111111111111111111", "positions_angstrom": [[5.085, 3.709, 10.294], [7.78, 8.127, 9.73], [0.156, 3.975, 16.148], [5.884, 2.443, 5.44], [2.921, 2.272, 16.55], [0.564, 1.267, 5.355], [8.37, 5.358, 13.416], [8.22, 1.629, 8.24], [8.932, 5.938, 9.079], [6.926, 5.43, 14.197], [4.979, 0.571, 7.205], [3.121, 4.092, 7.622], [4.404, 1.683, 11.937], [0.595, 9.252, 9.624], [10.155, 5.647, 11.491], [8.508, 2.124, 5.2], [9.476, 10.357, 11.358], [9.2, 8.319, 5.817], [1.454, 8.067, 8.946], [8.0, 7.351, 5.211], [5.56, 1.018, 9.732], [5.835, 0.018, 8.458], [9.744, 6.063, 12.991], [1.862, 1.843, 8.717], [3.276, 1.653, 5.571], [4.427, 7.696, 9.02], [8.595, 2.118, 9.736], [3.21, 4.929, 8.976], [3.297, 5.038, 11.681], [4.102, 5.085, 10.345], [10.146, 2.648, 11.994], [0.924, 6.599, 9.378], [7.012, 6.582, 7.488], [10.269, 5.566, 9.89], [3.934, 6.487, 6.11], [2.984, 8.305, 9.56], [9.583, 1.3, 7.437], [5.411, 6.386, 5.415], [4.66, 1.943, 6.39], [0.157, 7.94, 5.168], [6.974, 6.236, 5.887], [1.673, 10.434, 11.779], [3.138, 1.888, 9.681], [10.499, 5.538, 15.772], [1.915, 0.639, 7.625], [9.534, 1.0, 5.833], [1.792, 3.168, 7.754], [2.84, 7.321, 5.25], [8.152, 7.243, 8.448], [7.395, 0.229, 8.052], [2.162, 9.77, 5.364], [4.149, 7.168, 7.551], [7.429, 4.682, 5.568], [3.195, 5.057, 6.335], [1.643, 8.293, 5.747], [6.555, 3.988, 14.77], [4.919, 6.512, 10.002], [9.048, 9.944, 5.566], [7.467, 2.858, 7.482], [9.689, 7.671, 12.981], [6.512, 6.642, 15.298], [9.97, 2.662, 10.451], [4.41, 3.12, 7.479], [1.981, 0.748, 5.98], [4.596, 2.171, 10.417], [0.607, 1.446, 9.8], [5.355, 9.041, 8.909], [3.024, 3.229, 15.261], [7.337, 3.072, 5.874], [9.196, 7.953, 7.42], [1.437, 8.235, 7.344], [0.446, 10.398, 10.763], [3.706, 0.751, 19.846], [9.418, 6.45, 18.56], [2.222, 0.6, 23.404], [0.47, 6.999, 23.828], [9.528, 1.277, 16.814], [2.225, 9.847, 21.82], [0.573, 0.66, 18.954], [5.723, 9.854, 21.817], [9.221, 0.601, 23.402], [5.722, 7.327, 22.017], [9.001, 9.721, 19.695], [5.722, 0.604, 23.401], [7.48, 8.438, 20.161], [7.542, 3.953, 20.264], [5.722, 2.077, 22.011], [5.743, 4.219, 19.462], [7.473, 8.441, 22.3], [7.473, 4.558, 23.774], [5.722, 5.853, 23.405], [0.474, 3.186, 22.302], [3.973, 4.558, 23.777], [0.465, 8.661, 20.149], [5.088, 9.94, 16.534], [0.793, 7.163, 18.541], [6.018, 2.335, 18.793], [3.975, 3.627, 20.232], [4.188, 1.257, 16.714], [5.723, 9.008, 11.888], [0.472, 4.556, 23.774], [9.223, 7.322, 22.008], [9.402, 9.071, 17.809], [7.475, 7.001, 23.827], [7.82, 0.706, 19.95], [7.473, 3.191, 22.3], [2.222, 7.319, 22.014], [4.834, 8.06, 17.376], [3.971, 8.439, 22.304], [9.346, 4.83, 19.681], [7.473, 9.809, 23.775], [0.471, 9.806, 23.771], [3.825, 8.506, 20.188], [2.222, 2.07, 22.013], [3.412, 8.171, 12.622], [0.751, 5.806, 20.037], [3.97, 6.999, 23.832], [5.558, 8.08, 19.333], [9.223, 2.072, 22.013], [0.446, 3.342, 19.919], [5.729, 6.165, 19.012], [2.228, 4.431, 19.609], [3.972, 3.19, 22.302], [0.352, 10.21, 16.917], [1.032, 6.549, 16.506], [2.208, 10.029, 19.685], [2.222, 5.85, 23.406], [5.722, 4.605, 21.819], [3.972, 1.75, 23.828], [3.974, 9.808, 23.777], [5.179, 7.708, 13.694], [7.471, 1.751, 23.826], [9.22, 9.85, 21.817], [9.075, 6.29, 15.789], [5.757, 0.837, 19.929], [9.223, 4.599, 21.816], [0.472, 1.748, 23.832], [2.299, 3.094, 17.91], [0.157, 2.555, 17.836], [1.556, 1.338, 16.295], [9.222, 5.852, 23.4], [6.982, 10.06, 16.084], [0.473, 8.436, 22.299], [2.224, 4.598, 21.821], [10.366, 9.234, 15.285], [7.241, 8.543, 13.754], [5.816, 9.953, 18.558], [9.024, 3.615, 18.144], [0.401, 5.544, 14.084], [5.916, 5.907, 12.983], [4.473, 9.31, 14.772], [4.417, 5.957, 16.78], [2.686, 5.986, 18.465], [5.281, 4.247, 17.414], [0.752, 2.744, 14.12], [3.848, 9.885, 11.658], [3.83, 6.534, 14.824], [4.443, 3.856, 13.404], [1.832, 9.036, 17.891], [0.013, 3.971, 9.637], [8.013, 8.772, 11.804], [7.25, 2.502, 16.682], [8.323, 8.329, 15.688], [1.721, 7.832, 14.336]]}, "structure_after_r2SCAN": {"cell_angstrom": [10.5, 10.5, 29.0], "elements": "O O O O Si O O Si O Si O Si O O O O O Si Si O O Si Si Si O Si O O O Si O O O Si Si O O O Si O Si O O Si O Si O O Si O O O O O Si O O O O O O Si O Si Si O O O Si O O Si O O Hf O O O O O Hf O Hf Hf O O O Hf Hf O Hf Hf O O Hf Hf O O O O O O O O O Hf O O Hf Hf O O O O O O O Hf O O O Hf Hf Hf O Hf Hf O O O Hf O O O Hf O O O Hf O Hf O Hf O O O O O O O O Ce O O Sr Ce O Sr O O Ce Sr Ce Sr", "tags": "11101010110011101010101001111111010100000111000000000001100111001111000111221212221211212222211111112212122121221211212111211122221221122111212211111111111111111111", "positions_angstrom": [[5.139, 3.785, 10.168], [7.748, 8.153, 9.691], [0.132, 4.547, 15.805], [5.884, 2.443, 5.44], [2.823, 2.931, 16.267], [0.564, 1.267, 5.355], [8.16, 6.319, 12.865], [8.22, 1.629, 8.24], [8.926, 5.948, 9.075], [7.088, 6.009, 14.202], [4.979, 0.571, 7.205], [3.121, 4.092, 7.622], [4.516, 1.903, 11.905], [0.571, 9.287, 9.615], [10.251, 5.605, 11.412], [8.508, 2.124, 5.2], [9.351, 10.563, 11.143], [9.2, 8.319, 5.817], [1.453, 8.113, 8.943], [8.0, 7.351, 5.211], [5.57, 1.058, 9.713], [5.835, 0.018, 8.458], [9.72, 6.568, 12.595], [1.862, 1.843, 8.717], [3.276, 1.653, 5.571], [4.391, 7.744, 9.026], [8.572, 2.19, 9.71], [3.166, 4.92, 8.986], [3.311, 4.858, 11.699], [4.074, 5.095, 10.336], [10.144, 2.759, 11.925], [0.943, 6.625, 9.334], [7.012, 6.582, 7.488], [10.302, 5.574, 9.796], [3.934, 6.487, 6.11], [2.964, 8.376, 9.509], [9.583, 1.3, 7.437], [5.411, 6.386, 5.415], [4.66, 1.943, 6.39], [0.157, 7.94, 5.168], [6.974, 6.236, 5.887], [1.526, 10.456, 11.864], [3.138, 1.892, 9.71], [10.141, 6.049, 15.469], [1.915, 0.639, 7.625], [9.534, 1.0, 5.833], [1.792, 3.168, 7.754], [2.84, 7.321, 5.25], [8.152, 7.243, 8.448], [7.395, 0.229, 8.052], [2.162, 9.77, 5.364], [4.149, 7.168, 7.551], [7.429, 4.682, 5.568], [3.195, 5.057, 6.335], [1.643, 8.293, 5.747], [7.031, 4.456, 14.59], [4.827, 6.55, 10.038], [9.048, 9.944, 5.566], [7.467, 2.858, 7.482], [9.958, 8.122, 12.287], [6.26, 7.127, 15.251], [9.969, 2.702, 10.387], [4.41, 3.12, 7.479], [1.981, 0.748, 5.98], [4.635, 2.259, 10.332], [0.612, 1.472, 9.789], [5.377, 9.038, 8.859], [3.091, 3.928, 15.026], [7.337, 3.072, 5.874], [9.196, 7.953, 7.42], [1.437, 8.235, 7.344], [0.386, 10.424, 10.748], [3.459, 1.551, 19.521], [9.0, 7.201, 18.175], [2.039, 1.423, 23.039], [0.287, 7.822, 23.464], [9.367, 1.891, 16.622], [2.042, 10.67, 21.455], [0.351, 1.335, 18.679], [5.54, 10.677, 21.452], [9.038, 1.424, 23.037], [5.54, 8.15, 21.652], [8.908, 10.654, 19.346], [5.539, 1.427, 23.036], [7.313, 9.306, 19.772], [7.361, 4.686, 19.892], [5.539, 2.9, 21.646], [5.552, 4.976, 19.139], [7.29, 9.264, 21.935], [7.29, 5.382, 23.409], [5.539, 6.677, 23.04], [0.291, 4.01, 21.937], [3.79, 5.381, 23.412], [0.295, 9.42, 19.816], [4.987, 10.554, 16.114], [0.396, 7.97, 18.183], [5.706, 3.082, 18.513], [3.757, 4.466, 19.876], [4.073, 1.875, 16.326], [5.69, 9.179, 11.798], [0.289, 5.38, 23.409], [9.04, 8.145, 21.643], [9.336, 9.701, 17.57], [7.292, 7.824, 23.462], [7.619, 1.541, 19.506], [7.29, 4.014, 21.935], [2.039, 8.143, 21.649], [4.866, 8.745, 16.975], [3.788, 9.262, 21.939], [9.118, 5.57, 19.3], [7.29, 10.632, 23.41], [0.288, 10.629, 23.406], [3.674, 9.31, 19.814], [2.039, 2.893, 21.648], [3.371, 8.332, 12.415], [0.445, 6.591, 19.633], [3.787, 7.822, 23.467], [5.42, 8.87, 18.99], [9.04, 2.896, 21.648], [0.29, 4.094, 19.577], [5.315, 6.933, 18.781], [1.997, 5.236, 19.277], [3.789, 4.013, 21.937], [0.171, 10.892, 16.499], [0.39, 7.305, 16.179], [2.059, 10.734, 19.313], [2.039, 6.673, 23.041], [5.539, 5.428, 21.454], [3.789, 2.573, 23.463], [3.791, 10.631, 23.412], [5.1, 7.993, 13.573], [7.288, 2.574, 23.461], [9.037, 10.673, 21.452], [8.557, 6.424, 15.31], [5.51, 1.557, 19.59], [9.04, 5.422, 21.451], [0.289, 2.571, 23.467], [2.208, 3.771, 17.601], [0.058, 3.234, 17.518], [1.447, 2.012, 15.976], [9.039, 6.676, 23.035], [6.886, 10.618, 15.807], [0.29, 9.259, 21.934], [2.042, 5.422, 21.456], [10.026, 9.765, 15.022], [7.276, 8.84, 13.723], [5.522, 10.741, 18.151], [8.945, 4.334, 17.773], [0.212, 6.147, 13.848], [5.76, 6.186, 13.095], [4.405, 9.999, 14.213], [4.15, 6.618, 16.587], [2.343, 6.728, 18.021], [5.315, 5.015, 17.077], [1.14, 3.8, 13.513], [3.798, 10.24, 11.95], [3.521, 7.355, 14.747], [4.899, 3.958, 13.355], [1.642, 9.764, 17.487], [0.032, 3.984, 9.538], [7.883, 9.032, 11.681], [7.192, 3.071, 16.562], [8.129, 8.759, 15.734], [1.416, 8.47, 13.953]]}, "run_times": ["melt and quench of 2 cells with the learned potential PET-MAD, 64 runs (164 atoms): 2,319 to 6,924 s each on 4 vCPUs (AMD EPYC, Intel Xeon).", "r²SCAN relaxation, 128 runs (164 atoms): 512 to 8,379 s each on 16 vCPUs (AMD EPYC, Intel Xeon).", "HSE06 single point, 4 runs (164 atoms): 915 to 1,430 s each on 16 vCPUs (Intel Xeon)."]}